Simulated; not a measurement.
{"formula": "Ca2AgWO6", "space_group": "P2_1/c", "property": "altermagnetism and spin splitting", "method": {"name": "r²SCAN", "program": "dft", "known_error": "Its classing of a given order agreed with a second analysis for all 137 antiferromagnets in our tests, so it is as sure as the calculated order and structure."}, "notes": ["The values leave out spin–orbit coupling.", "The remaining notes are on the crystal's structure and ground state.", "r²SCAN can choose the wrong magnetic order, or give one to a crystal that really has none."], "caution": "The crystal's structure or ground state is in some doubt; see the notes after the results.", "structure": {"cell": {"a": 5.573, "b": 5.919, "c": 9.352, "beta": 125.61}, "sites": [["Ag", "2a", 0, 0, 0], ["Ca", "4e", 0.2324, 0.0663, 0.7465], ["W", "2d", 0.5, 0, 0.5], ["O", "4e", 0.1633, 0.1629, 0.4503], ["O", "4e", 0.2802, 0.7258, 0.4327], ["O", "4e", 0.3761, 0.0532, 0.2604]], "relaxed_in": "r²SCAN", "starting_structure": "a calculated one from the Materials Project"}, "values": {"is_altermagnet": false, "largest_spin_moment_within_a_sphere_μB": 0.39, "best_other_order_less_best_altermagnet_meV_per_magnetic_atom": -9.1}, "ground_state": {"method": "r²SCAN", "program": "dft", "energy_above_hull_meV_per_atom": 77, "magnetic_order": "antiferromagnetic"}, "notes_on_the_results": {"notes": ["In the calculated order, spins are opposed in all of the Ag–Ag pairs at 5.53 Å and in all at 5.57 Å. The real crystal's pattern can be another.", "It isn't an altermagnet, since a translation takes one spin's atoms to the other's, which makes the two spins' bands the same at every k-point. Of the orders that were searched, the best altermagnet lies 9.1 meV per Ag higher. That compares the best order of each sort on the structure and k-points of the search's rougher runs, and so leaves out what each gains by relaxing.", "The remaining notes are on the crystal's structure and ground state.", "Learned potentials relaxed some other structures of this formula and put them higher, and DFT didn't calculate them, so one may still be lower.", "Without a U, the gap in r²SCAN of a compound with moments on an open d shell can be several times too narrow."]}}